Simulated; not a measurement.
{"formula": "BaSnO3", "space_group": "Pm-3m", "property": "an insulator's quasiparticle gap, as photoemission measures it", "method": {"name": "G₀W₀, starting from the crystal as relaxed in r²SCAN", "program": "dft", "settings": {"start": "PBE"}, "as_run": ["G₀W₀ from PBE, by the DFT code, on the structure that r²SCAN relaxed in the DFT code, with the screening's full dependence on frequency and without spin–orbit coupling or phonons."], "by_quantity": ["band gap, least direct gap: G₀W₀ from PBE"], "in_general": "One step of many-body perturbation theory corrects a starting functional's band edges for screened exchange and correlation. Excitons, phonons and spin–orbit coupling, which usually lower absorption edges, are left out. Started from r²SCAN it averaged 0.1 eV above 24 simple solids' measured gaps, and started from HSE06 0.3, scattering by 0.2. From r²SCAN, shallow filled d levels left gaps too narrow, by 1.4 eV in CuCl and 0.5 in ZnO, probably partly because our basis is incomplete. The DFT code calculates the quasiparticle levels. Our own scripts extrapolate them in plane waves and k-points, interpolate the corrections onto the crystal's denser bands, and for heavy atoms may estimate spin–orbit coupling from its effect in r²SCAN.", "caveats": ["One step of GW depends on its start. From PBE it usually leaves gaps too narrow, most with shallow filled d levels, or where it more than doubles PBE's gap."]}, "notes": ["G₀W₀ from PBE, by the DFT code, on the structure that r²SCAN relaxed in the DFT code, with the screening's full dependence on frequency and without spin–orbit coupling or phonons."], "values": {"band_gap_by_G₀W₀_from_PBE_in_eV": 2.57, "least_direct_gap_by_G₀W₀_from_PBE_in_eV": 3.02, "excess_of_the_least_direct_gap_over_the_band_gap_by_G₀W₀_from_PBE_in_eV": 0.45}, "structure": {"cell": {"a": 4.131}, "sites": [["Ba", "1a", 0, 0, 0], ["Sn", "1b", 0.5, 0.5, 0.5], ["O", "3c", 0, 0.5, 0.5]], "relaxed_in": "r²SCAN", "starting_structure": "a measured one from the Crystallography Open Database"}, "notes_on_the_results": {"notes": ["Band gap by G₀W₀: 2.57 eV, indirect, from R to Γ. The least direct gap is 3.02 eV, at Γ.", "In PBE, G₀W₀'s two edge states lie 0.87 eV apart. With bare exact exchange in place of PBE's exchange and correlation they would lie 10.6 eV apart, so screening takes back 8.0 eV. The quasiparticles' weights Z are 0.75 at the top and 0.82 at the bottom.", "Convergence: 256 k-points, with the screening and the empty bands cut off at 100 eV, give an unconverged 2.20 eV. Extrapolating the mesh, from 128 and 256 points, changes that by +0.02 eV. Extrapolating the basis, by runs with harder PAW files and cutoffs of up to 400 eV on a coarser mesh, and by a remainder that is fitted to higher cutoffs in small cells, changes it by +0.35 eV. The numerical error is about ±0.07 eV, mostly from the basis.", "Spin–orbit coupling changes r²SCAN's gap by under 0.02 eV."], "on_the_method": {"caveats": ["The numerical error is about ±0.07 eV, mostly from the basis."], "uncertainty_of_the_calculation": {"band gap": "0.07 eV"}}}, "run_times": {"this_calculation": ["G₀W₀@PBE quasiparticle energies with their ground state, 7 runs (5 atoms): from 6 s (2×2×2 k-mesh, 181 bands, 100 eV screening cutoff) to 6.5 min (2×2×2 k-mesh, 1,306 bands, 400 eV screening cutoff) on 4 vCPUs, summing to 13 min.", "r²SCAN single point with band energies (5 atoms, 128 k-points, bands at 19 k-points): 4 s on 4 vCPUs (AMD EPYC).", "r²SCAN+SOC single point with band energies (5 atoms, 128 k-points, with a search for the band edges over many further k-points): 32 s on 4 vCPUs (Intel Xeon).", "Together these used 53 vCPU-minutes."]}}